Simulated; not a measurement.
{"formula": "Hf6RhSb2", "space_group": "P-62m", "property": "optical response and colour of a metal", "method": {"name": "r²SCAN", "program": "dft", "known_error": "In our tests on 21 metals, its reflectance near 633 nm missed the measured one by 4 percentage points in the median, but by 19 to 28 in copper, TiN and AuAl₂, and in an earlier test by 38 in VN."}, "notes": ["The spectrum is that of independent particles, without local fields or spin–orbit coupling. The free electrons' damping isn't calculated, but taken as 0.1 eV. The transitions between bands are smeared by 0.1 eV, and their lifetimes, which would smooth peaks and dips, are left out.", "A reflectance is a flat surface's at normal incidence, and the colour is that of its mirror reflection in daylight. They and ε are means over polarisations. The film is free-standing and has that mean ε, and the sunlight is AM1.5G. The sphere is far smaller than the wavelength, and a value for a range is a mean over photon energy.", "The lowest plasmon is taken as the first energy at which ε₁ rises through zero with an ε₂ under 2, or under 5 if that zero is sharp. The strongest peak of energy loss can lie far higher. Over 8 eV ε₁ often grazes zero, so the plasmon can be many eV wide, and another zero could have counted. Its energy hasn't been tested against measurement."], "values": {"unscreened_plasma_energy_of_free_electrons_eV": 3.49, "least_unscreened_plasma_energy_over_polarisations_eV": 1.82, "polarisation_of_plasmon_and_onset": "along c", "lowest_plasmon_eV": 18.07, "interband_onset_eV": null, "reflectance_percent": {"450 nm": 49, "550 nm": 51, "633 nm": 57, "650 nm": 58}, "permittivity_at_633_nm": {"ε1": -1.4, "ε2": 22}, "interband_ε2": {"0.5 eV": 35, "0.75 eV": 34, "1 eV": 26, "1.25 eV": 26, "1.5 eV": 31, "2 eV": 21, "3 eV": 14, "5 eV": 11}, "plasmonic_quality_−ε1/ε2_at_633_nm": 0.06, "colour_CIELAB": {"L*": 77, "a*": 1, "b*": 2, "C*": 3}, "sunlight_absorbed_by_an_opaque_piece_percent": 44, "daylight_through_a_10_nm_film_percent": 23, "width_of_hyperbolic_range_eV": 0.0, "absorption_of_a_small_sphere_in_water_um2_per_um3": {"400 to 700 nm": 14, "700 to 1350 nm": 4.2}, "mean_interband_ε2_from_800_to_2500_nm": 30}, "structure": {"cell": {"a": 7.782, "c": 3.599}, "sites": [["Hf", "3f", 0.4018, 0, 0], ["Hf", "3g", 0.7516, 0, 0.5], ["Rh", "1a", 0, 0, 0], ["Sb", "2d", "1/3", "2/3", 0.5]], "relaxed_in": "r²SCAN", "starting_structure": "a calculated one from the Open Quantum Materials Database"}, "ground_state": {"method": "r²SCAN", "program": "dft", "energy_above_hull_meV_per_atom": 0, "magnetic_order": "none"}, "notes_on_the_results": {"notes": ["The free electrons' plasma energy is 3.49 eV (1.8 across c and 5.5 along c). The plasmon is given for light polarised along c, where the crystal conducts best. That polarisation's ε₁ first rises through zero at 1.17 eV, but with an ε₂ of 21 that is too damped to count as a plasmon. The lowest zero that is sharp, or has little loss, is the plasmon at 18.07 eV.", "Up to 8 eV, the mean ε₂ of the transitions between bands has a local peak of 32 at 1.5 eV. For light polarised along c, the ε₂ of the transitions between bands is already over 1 at 0.3 eV, the lowest energy that is looked at, so no onset is given. A clear window, in which it stays under 1 just above the plasmon, is looked for only where the plasmon lies under 5 eV.", "At 633 nm, by axis, ε is 1.2 + 21i across c and −6.4 + 24i along c. Depending on the polarisation, it reflects 54% across c and 62% along c, a contrast of 8 points.", "The absorption of a small sphere of it in water has no strong, clear peak between 0.5 and 5 eV, but rises to 46 μm² per μm³ by 5 eV. The sphere's plasmon needs ε₁ near −3.5 and a small ε₂.", "From 1.76 eV to 3.34 eV, ε₁ is negative for one polarisation and positive for another, and that is the widest of several such stretches. But to count as hyperbolic it has to be larger in size than ε₂ in both, and no such range is 0.05 eV wide. Within that stretch it comes nearest at 2.37 eV, where ε is 4.2 + 19i across c and −4.6 + 20i along c."]}, "run_times": {"this_property": ["r²SCAN single point with independent-particle optics (9 atoms, 432 k-points, 194 bands, k·p interpolation between the k-points): 2.6 min on 4 vCPUs (AMD EPYC)."]}}